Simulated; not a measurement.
{"formula": "SrCaAsCl", "space_group": "R3m", "property": "effective masses", "method": {"name": "r²SCAN+rVV10 without spin–orbit coupling or phonons, as the bare bands' conductivity masses, averaged over each edge's carriers at 300 K", "program": "The DFT code and BoltzTraP2 26.3.1", "known_error": "In our tests against HSE06 with spin–orbit coupling, r²SCAN's mean masses were 8% off for the electrons of 12 semiconductors and 13% off for the holes of nine, which were mostly too light."}, "notes": ["A carrier's mass is the harmonic mean over directions.", "The distance to the next band is the least at one k-point, among the states within 0.1 eV of the edge.", "Spin–orbit coupling splits a degenerate valence top, and can make the holes' density-of-states mass lighter.", "Coordinates of k are in the reciprocal axes of the conventional cell.", "The remaining notes are on the crystal's structure and ground state.", "The gap in r²SCAN+rVV10 is typically 20 to 30% too narrow, by our tests."], "structure": {"cell": {"a": 4.375, "c": 20.563}, "sites": [["Sr", "3a", 0, 0, 0], ["Ca", "3a", 0, 0, 0.4821], ["As", "3a", 0, 0, 0.7476], ["Cl", "3a", 0, 0, 0.2411]], "relaxed_in": "r²SCAN+rVV10", "starting_structure": "a calculated one from the Open Quantum Materials Database"}, "values": {"electron_mass_mₑ": 0.47, "electron_density_of_states_mass_mₑ": 1.1, "effective_density_of_conduction_states_at_300_K_per_cm3": 3e+19, "conduction_bottom_at": "zone-boundary point k = (0, 0.5, 1)", "distance_to_the_next_conduction_band_eV": 1.63, "hole_mass_mₑ": 2.1, "hole_masses_by_direction_mₑ": {"in the ab plane": 1.7, "along c": 3.5}, "hole_density_of_states_mass_mₑ": 3.1, "effective_density_of_valence_states_at_300_K_per_cm3": 1.4e+20, "valence_top_at": "Γ", "distance_to_the_next_valence_band_eV": 0.0}, "ground_state": {"method": "r²SCAN+rVV10", "program": "dft", "energy_above_hull_meV_per_atom": 35, "magnetic_order": "none"}, "notes_on_the_results": {"notes": ["Two bands meet at the valence top, to within 5 meV."]}, "run_times": {"this_property": ["r²SCAN+rVV10 single point with band energies, 6 runs (4 atoms, 108 k-points): from 9 s (bands at 151 k-points) to 23 s (bands at 320 k-points) on 4 vCPUs, summing to 94 s.", "BoltzTraP2, band interpolation and Boltzmann transport (4 atoms, 3 bands, 688 irreducible k-points): 25 s on 4 vCPUs (AMD EPYC).", "Together these used 7.9 vCPU-minutes."]}}